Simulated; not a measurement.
{"formula": "RbFe2Te3", "space_group": "Cmcm", "property": "magnetic ordering temperature, exchange couplings and magnons", "method": {"name": "r²SCAN linear response, with a classical Monte Carlo", "program": "The DFT code and UppASD 6.0.2", "known_error": "On insulators it came within a fifth of the measured ordering temperature for 10 of 16 in our first test, but within a quarter for only 3 of 11 in a second, where it gave 0.5 to 5 times the measured one."}, "notes": ["The spins are turned slightly, with all the electrons free to relax, and the energy is mapped on E = −Σ J e·e over pairs of unit vectors, so a positive J favours parallel spins.", "The response is on a k-mesh of 40 points, with 252 empty bands and a smearing of 0.05 eV.", "The Curie–Weiss temperature is much rougher than an ordering temperature, and can have the wrong sign where couplings compete.", "A coupling's neighbours are the number of such pairs that an atom of its first site has, on average.", "With the same couplings, quantum spins S would have mean-field and Curie–Weiss temperatures (S + 1)/S times as large as these classical ones.", "For Cr, Mn, Fe and Ni, r²SCAN's couplings are about 1.1 to 1.7 times too strong (judging by Alaei et al., arXiv:2504.15764). Classical spins order too low, which partly hides that in the temperature.", "The values leave out spin–orbit coupling.", "The remaining notes are on the crystal's structure and ground state.", "r²SCAN's large moments can open a gap in a chalcogenide or pnictide of Fe, Co or Ni that is really a metal, as FeSe is, though a real gap may also be over twice as wide.", "r²SCAN+rVV10 can choose the wrong magnetic order, or give one to a crystal that really has none."], "caution": "Some of these results are doubtful; see the notes after them.", "values": {"neel_temperature_K": null, "mean_field_temperature_K": 1570, "curie_weiss_temperature_K": -924, "model_keeps_the_order": true, "magnon_bandwidth_meV": 261, "fastest_magnon_speed_km_per_s": 77, "mean_spins_with_what_they_induce_μB": {"Fe": 3.68}, "chief_couplings": [{"pair": "Fe–Fe", "distance_Å": 2.72, "neighbours": 1, "spins": "parallel", "J_meV": 92.1}, {"pair": "Fe–Fe", "distance_Å": 3.01, "neighbours": 2, "spins": "opposed", "J_meV": -134.0}, {"pair": "Fe–Fe", "distance_Å": 4.06, "neighbours": 2, "spins": "opposed", "J_meV": -21.5}, {"pair": "Fe–Fe", "distance_Å": 6.02, "neighbours": 2, "spins": "parallel", "J_meV": -5.2}, {"pair": "Fe–Fe", "distance_Å": 7.25, "neighbours": 1, "spins": "opposed", "J_meV": -5.9}, {"pair": "Fe–Fe", "distance_Å": 8.56, "neighbours": 4, "spins": "half opposed", "J_meV": -0.7}, {"pair": "Fe–Fe", "distance_Å": 8.56, "neighbours": 4, "spins": "half opposed", "J_meV": 0.2}]}, "structure": {"cell": {"a": 9.967, "b": 12.558, "c": 6.022}, "sites": [["Rb", "4c", 0, 0.1577, 0.25], ["Fe", "8e", 0.3636, 0, 0], ["Te", "4c", 0, 0.6305, 0.25], ["Te", "8g", 0.2223, 0.881, 0.25]], "relaxed_in": "r²SCAN+rVV10", "starting_structure": "a calculated one from the Materials Project"}, "ground_state": {"method": "r²SCAN+rVV10", "program": "dft", "energy_above_hull_meV_per_atom": 0, "magnetic_order": "antiferromagnetic"}, "notes_on_the_results": {"notes": ["In this calculation it is an insulator.", "All of one atom's couplings add up to: Fe +405 meV. In such a sum each counts as positive where it favours this order. The model fades them out between 7 and 14 Å, and each sum is of the faded ones, though the chief couplings are given whole. In the model, parallel spins lie 322 meV per spin above this order, with the structure held.", "This order isn't quite stable in the model, but cooling it in UppASD finds nothing that is lower by a thousandth of its energy.", "In a classical Monte Carlo (UppASD) it orders at 299 K, against 1570 K in mean field. Its couplings of over a twentieth of the strongest join the spins only into chains. The Monte Carlo's figure then rests on what little holds the order together, and on the shape of the sample that was simulated, so it isn't given as a value. Whether and where the real crystal orders would also depend on quantum fluctuations and on the anisotropy, which is left out.", "The magnons are from linear spin-wave theory without anisotropy. The long waves' speed in the slowest direction couldn't be settled."]}, "run_times": {"this_property": ["r²SCAN single point (24 atoms, 24 k-points, spin-polarised, light settings): 21 s on 16 vCPUs (AMD EPYC).", "r²SCAN single point with exchange couplings (24 atoms, 40 k-points, spin-polarised): 15 min on 16 vCPUs (AMD EPYC).", "UppASD, classical Heisenberg Monte Carlo temperature scan with the model's ground state and spin waves (8 spins and 476 couplings per cell, supercells of some thousands of spins): 51 s on 16 vCPUs (AMD EPYC).", "Together these used 4.4 vCPU-hours."]}}